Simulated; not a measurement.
{"subject": "A step of wet etching: the Si–N bond of Si(OPO(OH)₂)(OH)₂–NHSiH₃, attacked in water by HO₂⁻, keeping its O–O bond, with 3 further water molecules", "context": "The cluster is a free molecule that stands for one site of nitride in phosphoric acid, with no lattice to hold it. The etchant is met in the SC-1 clean. Clusters and etchants are crossed systematically, so this needn't be a workable etch, and one step's rate isn't a film's etch rate.", "cluster_smiles": "O=P(O)(O)O[Si:1](O)(O)[NH:2][SiH3]", "etchant_smiles": "[O-:3]O", "numbered_atoms": "1 is the centre, 2 leaves it, and 3 or an atom like it attacks. Protons on N, O, S and halogens are free to move, so the names are of the starting forms.", "total_charge": -1, "method": {"search": "A learned potential (OrbMol-v2), with a correction for the solvent that we fitted to DFT, searched at random for the complexes, intermediates and saddles, with protons passing directly or by way of the other molecules. It kept only paths on which the named etchant breaks the named bond, though a water may bind the centre too, and which leave the cluster's other bonds whole. So an attack by another of the molecules, on another bond or on a capping group may be faster. Most of that search ran on a quicker network that we taught to copy the potential, which then refined the lowest. All structures are closed shells, so no path by way of radicals, or of the solid's own electrons and holes, was searched.", "structures_and_vibrations": "B3LYP-D4 in PySCF, in a C-PCM continuum of water with SMD's radii (but at least 2 Å for metals), then converged the lowest candidates, followed each saddle downhill to both its ends by relaxations in short steps, and gave the vibrations, by differences of its forces. Its basis is def2-SVP on H to F, and def2-TZVP on heavier atoms without the main groups' f functions, with diffuse functions on N, chalcogens and halogens. Every structure, vibration and energy here is from DFT or beyond. ", "energies": "Final energies are single points by PySCF, in the def2-TZVPD basis with density fitting, in SMD's continuum of water at 25 °C, with SMD18's radii for Br and I and at least 2 Å for each metal. Elements past Kr have def2's scalar-relativistic core potentials, and there is no other relativity, no spin–orbit coupling and no counterpoise correction. The second continuum is C-PCM, with 1.2 times the van der Waals radii (1.32 Å for H, and at least 2.4 Å for metals) and no surface tensions. The values in a vacuum are on the same structures. There most ions with two or more negative charges don't bind their last electrons, which only the basis holds in. CCSD(T) is a composite estimate of its basis limit in a vacuum, with ωB97M-V's solvation energy added: Hartree–Fock in quadruple zeta, MP2's correlation extrapolated from triple and quadruple zeta (both by PySCF), and Psi4's DLPNO-CCSD(T) less its local MP2 in triple zeta, with its normal cut-offs, but for a tight one on pairs and looser ones on triples. The bases are jun-cc-pV(n+d)Z for H, B to F and Al to Cl, cc-pwCVnZ for the d block, and aug-cc-pwCVnZ less its highest diffuse shell for the heavier p block, with core potentials from Cu on. The d block's outer cores and the heavier p block's d shells are correlated, and other cores are frozen. On 14 small reactions of ours, the local approximation was 0.014 eV (0.6% of their mean size) from canonical CCSD(T) on average, and at most 0.04 eV (3%), and bound every complex a little too weakly.", "charges_and_bond_orders": "Charges, Wiberg's bond orders (both in intrinsic atomic orbitals) and frontier levels are ωB97M-V's in SMD. Atoms are numbered by their lines in that point's own structure, and angles are in degrees.", "free_energies": "A free energy adds to each method's energy the zero-point and thermal terms of a rigid rotor and harmonic oscillator, with Grimme's free-rotor entropy for soft modes, at 1 mol/L. Each state is the lowest arrangement that was found for it, with no symmetry number or entropy of conformers, so values are for one bond. Changes of conformer and of hydrogen bonds, the moves of protons away from an intermediate's centre or within the reactants' and products' complexes, and a metal's uptake of water are all taken to be fast.", "barriers_and_rates": "The barrier is the largest rise in free energy along the path, from the separate reactants, their complex, or any intermediate that is reached before that rise's top. B3LYP-D4, with estimated thermal terms, judges which minima off the path are so reached. But where such a minimum seemed deep enough to raise the barrier, and its way in lay within about 30 kJ/mol of that top, ωB97M-V at 25 °C settles it for all methods. Every method's barrier is along the path that is lowest by ωB97M-V, which needn't be its own lowest. Rates are Eyring's, with no tunnelling or recrossing. The continuum is that of pure water at 25 °C at every temperature, which is a rough stand-in for a hot or concentrated bath, and its own entropy is counted in the energy. Bringing molecules together costs a gas's entropy here, so a barrier from the separate reactants probably grows too fast with temperature, by roughly 15 kJ/mol in 100 K, and these rates give no reliable activation energy."}, "known_errors": "These calculations missed their check against measurements, in every method. On 31 measured rates of molecules in water, ωB97M-V's barriers are 13 kJ/mol (17%) off on average, which is over a hundredfold in rate. It orders 49 of 53 clearly different pairs of molecules' rates rightly, but its differences are about as far off as the measured ones are large. Against 19 etch rates of Si, Ge and their compounds, each taken as one site's barrier, it's 27 kJ/mol (30%) off, and orders only 16 of 21 clear pairs rightly, so it doesn't predict selectivities. Its 22 activation energies are 30 kJ/mol (51%) too low on average. No molecule tested an oxidation, fluoride's attack on Si, or any bond of Si or Ge but Si–O, and nothing tested HfO₂, ZrO₂, a low-k film or any III–V compound but AlN. For Si–N bonds, ωB97M-V's barriers are 38 kJ/mol (40%) too low on average against six etch rates of silicon nitride, and they wrongly make it faster than silica in dilute HF. In our own tests, three new searches in place of the one, with an earlier and less thorough way of following them up, moved 102 barriers by 4 kJ/mol (6%) on average, 13 of them by over 10, and by at most 26. Converging and vibrating the structures again in a triple-zeta basis on every atom moved 21 smaller cases' barriers by 1.2 kJ/mol (1.4%) on average, and by at most 4. The forces leave out the grid's response. Adding it, on a finer grid, moved 34 structures' free energies by 0.3 kJ/mol on average (0.4% of a typical barrier), and by at most 3.", "separate_reactants": {"about": "The zero of every level is the cluster alone at 1 mol/L, and the etchant together with its waters at 1 mol/L, each in the continuum. The etchant's waters are arranged as in a further search, for forms with fewer hydrogen bonds, whose softer vibrations lower the free energy. ", "cluster": {"centre": "Si6", "centre's_charge": 1.92, "centre's_neighbours": [{"atoms": "Si6–N9", "group": "NH(Si), which leaves", "length_ang": 1.685, "bond_order": 0.82, "charge": -1.21, "hydrogen_bonds_accepted": 0}, {"atoms": "Si6–O5", "group": "O(P)", "length_ang": 1.676, "bond_order": 0.62, "charge": -0.97, "hydrogen_bonds_accepted": 0, "angle_from_the_leaving_atom": 114}, {"atoms": "Si6–O7", "group": "OH", "length_ang": 1.639, "bond_order": 0.74, "charge": -0.89, "hydrogen_bonds_accepted": 1, "angle_from_the_leaving_atom": 113}, {"atoms": "Si6–O8", "group": "OH", "length_ang": 1.624, "bond_order": 0.79, "charge": -0.9, "hydrogen_bonds_accepted": 0, "angle_from_the_leaving_atom": 107}], "highest_filled_eV": -10.214, "lowest_empty_eV": 0.597}, "etchant_with_its_waters": {"molecules": "HO₂⁻ + 3 H₂O", "highest_filled_eV": -8.871, "imaginary_modes_counted_as_real_per_cm": ["54i"]}}, "mechanism": "associative: the centre takes a new group, and the bond breaks afterwards", "lowest_path_found": [{"point": "the reactants' complex", "molecules": "Si₂H₇PNO₆⁻ + H₂O₂ + 3 H₂O", "free_energy_at_25_C_kJ_per_mol": {"ωB97M-V": -77.2, "PBE0-D3(BJ)": -85.2, "r²SCAN-D4": -85.4, "LC-ωPBE-D3(BJ)": -74.5, "ωB97M-V in C-PCM": -85.1}, "energy_without_thermal_terms_by_ωB97M-V_kJ_per_mol": -162.0, "centre": "Si6", "centre's_charge": 1.89, "centre's_neighbours": [{"atoms": "Si6–N9", "group": "NH(Si), which leaves", "length_ang": 1.7, "bond_order": 0.79, "charge": -1.21, "hydrogen_bonds_accepted": 0}, {"atoms": "Si6–O5", "group": "O(P)", "length_ang": 1.661, "bond_order": 0.66, "charge": -0.99, "hydrogen_bonds_accepted": 0, "angle_from_the_leaving_atom": 110}, {"atoms": "Si6–O7", "group": "OH", "length_ang": 1.631, "bond_order": 0.78, "charge": -0.93, "hydrogen_bonds_accepted": 0, "angle_from_the_leaving_atom": 108}, {"atoms": "Si6–O8", "group": "OH", "length_ang": 1.628, "bond_order": 0.77, "charge": -0.94, "hydrogen_bonds_accepted": 0, "angle_from_the_leaving_atom": 107}]}, {"point": "saddle 1", "what": "Between the two ends of its descents, Si6–O12 forms, H17 moves from O13 to O4 and H26 moves from O12 to O13.", "unstable_mode_per_cm": "569i", "that_mode_mostly_changes": ["O13–H26", "O12–H26"], "free_energy_at_25_C_kJ_per_mol": {"ωB97M-V": -21.0, "PBE0-D3(BJ)": -27.5, "r²SCAN-D4": -40.5, "LC-ωPBE-D3(BJ)": -22.8, "ωB97M-V in C-PCM": -15.6}, "energy_without_thermal_terms_by_ωB97M-V_kJ_per_mol": -112.1, "centre": "Si6", "centre's_charge": 1.84, "centre's_neighbours": [{"atoms": "Si6–N9", "group": "NH₂(Si), which leaves", "length_ang": 1.917, "bond_order": 0.47, "charge": -0.95, "hydrogen_bonds_accepted": 0}, {"atoms": "Si6–O5", "group": "O(P)", "length_ang": 1.647, "bond_order": 0.68, "charge": -1.0, "hydrogen_bonds_accepted": 0, "angle_from_the_leaving_atom": 91}, {"atoms": "Si6–O7", "group": "OH", "length_ang": 1.647, "bond_order": 0.75, "charge": -0.91, "hydrogen_bonds_accepted": 0, "angle_from_the_leaving_atom": 90}, {"atoms": "Si6–O8", "group": "OH", "length_ang": 1.65, "bond_order": 0.73, "charge": -0.9, "hydrogen_bonds_accepted": 0, "angle_from_the_leaving_atom": 91}, {"atoms": "Si6–O12", "group": "OH(O)", "length_ang": 1.94, "bond_order": 0.4, "charge": -0.43, "hydrogen_bonds_accepted": 0, "angle_from_the_leaving_atom": 178}], "other_changing_bonds": [{"atoms": "O4–H17", "length_ang": 1.494, "bond_order": 0.21}, {"atoms": "O12–H26", "length_ang": 1.187, "bond_order": 0.44}, {"atoms": "O13–H17", "length_ang": 1.044, "bond_order": 0.62}, {"atoms": "O13–H26", "length_ang": 1.235, "bond_order": 0.4}]}, {"point": "intermediate 1", "what": "an adduct", "molecules": "Si₂H₉PNO₈⁻ + 3 H₂O", "free_energy_at_25_C_kJ_per_mol": {"ωB97M-V": -64.5, "PBE0-D3(BJ)": -64.2, "r²SCAN-D4": -71.3, "LC-ωPBE-D3(BJ)": -62.6, "ωB97M-V in C-PCM": -66.8}, "energy_without_thermal_terms_by_ωB97M-V_kJ_per_mol": -158.6, "centre": "Si6", "centre's_charge": 1.85, "centre's_neighbours": [{"atoms": "Si6–N9", "group": "NH₂(Si), which leaves", "length_ang": 1.951, "bond_order": 0.44, "charge": -0.94, "hydrogen_bonds_accepted": 0}, {"atoms": "Si6–O5", "group": "O(P)", "length_ang": 1.674, "bond_order": 0.63, "charge": -0.99, "hydrogen_bonds_accepted": 0, "angle_from_the_leaving_atom": 87}, {"atoms": "Si6–O7", "group": "OH", "length_ang": 1.667, "bond_order": 0.71, "charge": -0.91, "hydrogen_bonds_accepted": 0, "angle_from_the_leaving_atom": 87}, {"atoms": "Si6–O8", "group": "OH", "length_ang": 1.664, "bond_order": 0.72, "charge": -0.91, "hydrogen_bonds_accepted": 0, "angle_from_the_leaving_atom": 87}, {"atoms": "Si6–O12", "group": "O(O)", "length_ang": 1.789, "bond_order": 0.54, "charge": -0.55, "hydrogen_bonds_accepted": 1, "angle_from_the_leaving_atom": 175}]}, {"point": "saddle 2", "what": "Between the two ends of its descents, Si6–N9 breaks.", "unstable_mode_per_cm": "120i", "that_mode_mostly_changes": ["Si6–N9"], "free_energy_at_25_C_kJ_per_mol": {"ωB97M-V": -50.8, "PBE0-D3(BJ)": -46.9, "r²SCAN-D4": -55.5, "LC-ωPBE-D3(BJ)": -42.2, "ωB97M-V in C-PCM": -54.1}, "energy_without_thermal_terms_by_ωB97M-V_kJ_per_mol": -137.7, "centre": "Si6", "centre's_charge": 1.9, "centre's_neighbours": [{"atoms": "Si6–N9", "group": "NH₂(Si), which leaves", "length_ang": 2.576, "bond_order": 0.15, "charge": -0.99, "hydrogen_bonds_accepted": 0}, {"atoms": "Si6–O5", "group": "O(P)", "length_ang": 1.645, "bond_order": 0.68, "charge": -0.98, "hydrogen_bonds_accepted": 0, "angle_from_the_leaving_atom": 79}, {"atoms": "Si6–O7", "group": "OH", "length_ang": 1.618, "bond_order": 0.81, "charge": -0.93, "hydrogen_bonds_accepted": 0, "angle_from_the_leaving_atom": 82}, {"atoms": "Si6–O8", "group": "OH", "length_ang": 1.64, "bond_order": 0.75, "charge": -0.9, "hydrogen_bonds_accepted": 0, "angle_from_the_leaving_atom": 77}, {"atoms": "Si6–O12", "group": "O(O)", "length_ang": 1.718, "bond_order": 0.61, "charge": -0.56, "hydrogen_bonds_accepted": 1, "angle_from_the_leaving_atom": 171}]}, {"point": "the products' complex", "molecules": "SiH₄PO₈⁻ + SiH₅N + 3 H₂O", "free_energy_at_25_C_kJ_per_mol": {"ωB97M-V": -87.3, "PBE0-D3(BJ)": -93.5, "r²SCAN-D4": -101.4, "LC-ωPBE-D3(BJ)": -81.9, "ωB97M-V in C-PCM": -94.9}, "energy_without_thermal_terms_by_ωB97M-V_kJ_per_mol": -170.3, "centre": "Si6", "centre's_charge": 1.95, "centre's_neighbours": [{"atoms": "Si6–N9", "group": "NH₂(Si), which leaves", "length_ang": 4.309, "bond_order": 0, "charge": -0.99, "hydrogen_bonds_accepted": 1}, {"atoms": "Si6–O5", "group": "O(P)", "length_ang": 1.636, "bond_order": 0.7, "charge": -0.99, "hydrogen_bonds_accepted": 0}, {"atoms": "Si6–O7", "group": "OH", "length_ang": 1.626, "bond_order": 0.77, "charge": -0.91, "hydrogen_bonds_accepted": 0}, {"atoms": "Si6–O8", "group": "OH", "length_ang": 1.609, "bond_order": 0.81, "charge": -0.93, "hydrogen_bonds_accepted": 0}, {"atoms": "Si6–O11", "group": "O(O)", "length_ang": 1.672, "bond_order": 0.66, "charge": -0.58, "hydrogen_bonds_accepted": 0}]}], "barrier": {"at_25_C_kJ_per_mol": {"ωB97M-V": 56.1, "PBE0-D3(BJ)": 57.7, "r²SCAN-D4": 44.9, "LC-ωPBE-D3(BJ)": 51.7, "ωB97M-V in C-PCM": 69.5}, "range_over_the_methods_kJ_per_mol": 24.6, "that_range_as_percent_of_ωB97M-V's_barrier": 44, "by_ωB97M-V_it_runs": "from the reactants' complex to saddle 1", "its_parts_by_ωB97M-V_kJ_per_mol": {"energy_in_a_vacuum": 113.4, "the_continuum": -63.4, "zero_point_energy": -3.1, "thermal_enthalpy": -6.1, "minus_T_times_entropy": 15.4}, "the_same_rise_by_the_structures'_B3LYP-D4_kJ_per_mol": 66.1}, "rates": [{"celsius": 25, "barrier_by_ωB97M-V_kJ_per_mol": 56.1, "log10_of_the_rate_per_second_with_1_mol_per_L_of_etchant": {"ωB97M-V": 3.0, "PBE0-D3(BJ)": 2.7, "r²SCAN-D4": 4.9, "LC-ωPBE-D3(BJ)": 3.7, "ωB97M-V in C-PCM": 0.6}, "log10_of_the_dilute_rate_constant_from_the_separate_reactants_by_ωB97M-V_L_per_mol_s": "so high that the reactants' meeting would limit it"}, {"celsius": 80, "barrier_by_ωB97M-V_kJ_per_mol": 58.3, "log10_of_the_rate_per_second_with_1_mol_per_L_of_etchant": {"ωB97M-V": 4.2, "PBE0-D3(BJ)": 4.0, "r²SCAN-D4": 5.9, "LC-ωPBE-D3(BJ)": 4.9, "ωB97M-V in C-PCM": 2.3}}], "another_path": {"mechanism": "associative: the centre takes a new group, and the bond breaks afterwards", "points": ["the reactants' complex", {"point": "saddle 3", "what": "Between the two ends of its descents, Si6–O12 forms.", "unstable_mode_per_cm": "64i", "that_mode_mostly_changes": ["Si6–O12"], "free_energy_at_25_C_kJ_per_mol": {"ωB97M-V": -10.5, "PBE0-D3(BJ)": -15.1, "r²SCAN-D4": -21.9, "LC-ωPBE-D3(BJ)": -10.3, "ωB97M-V in C-PCM": -4.1}, "energy_without_thermal_terms_by_ωB97M-V_kJ_per_mol": -103.7, "centre": "Si6", "centre's_charge": 1.87, "centre's_neighbours": [{"atoms": "Si6–N9", "group": "NH₂(Si), which leaves", "length_ang": 1.851, "bond_order": 0.53, "charge": -0.96, "hydrogen_bonds_accepted": 0}, {"atoms": "Si6–O5", "group": "O(P)", "length_ang": 1.621, "bond_order": 0.73, "charge": -0.99, "hydrogen_bonds_accepted": 0, "angle_from_the_leaving_atom": 96}, {"atoms": "Si6–O7", "group": "OH", "length_ang": 1.635, "bond_order": 0.76, "charge": -0.9, "hydrogen_bonds_accepted": 0, "angle_from_the_leaving_atom": 95}, {"atoms": "Si6–O8", "group": "OH", "length_ang": 1.631, "bond_order": 0.78, "charge": -0.9, "hydrogen_bonds_accepted": 0, "angle_from_the_leaving_atom": 97}, {"atoms": "Si6–O12", "group": "OH(O)", "length_ang": 2.293, "bond_order": 0.21, "charge": -0.41, "hydrogen_bonds_accepted": 0, "angle_from_the_leaving_atom": 175}]}, {"point": "intermediate 2", "what": "an adduct", "molecules": "Si₂H₉PNO₈⁻ + 3 H₂O", "free_energy_at_25_C_kJ_per_mol": {"ωB97M-V": -16.1, "PBE0-D3(BJ)": -21.5, "r²SCAN-D4": -29.2, "LC-ωPBE-D3(BJ)": -17.4, "ωB97M-V in C-PCM": -10.2}, "energy_without_thermal_terms_by_ωB97M-V_kJ_per_mol": -106.4, "centre": "Si6", "centre's_charge": 1.86, "centre's_neighbours": [{"atoms": "Si6–N9", "group": "NH₂(Si), which leaves", "length_ang": 1.877, "bond_order": 0.5, "charge": -0.95, "hydrogen_bonds_accepted": 0}, {"atoms": "Si6–O5", "group": "O(P)", "length_ang": 1.632, "bond_order": 0.71, "charge": -1.0, "hydrogen_bonds_accepted": 0, "angle_from_the_leaving_atom": 93}, {"atoms": "Si6–O7", "group": "OH", "length_ang": 1.644, "bond_order": 0.75, "charge": -0.9, "hydrogen_bonds_accepted": 0, "angle_from_the_leaving_atom": 92}, {"atoms": "Si6–O8", "group": "OH", "length_ang": 1.64, "bond_order": 0.77, "charge": -0.91, "hydrogen_bonds_accepted": 0, "angle_from_the_leaving_atom": 94}, {"atoms": "Si6–O12", "group": "OH(O)", "length_ang": 2.091, "bond_order": 0.31, "charge": -0.39, "hydrogen_bonds_accepted": 0, "angle_from_the_leaving_atom": 176}]}, {"point": "saddle 4", "what": "Between the two ends of its descents, H17 moves from O13 to O4 and H26 moves from O12 to O13.", "unstable_mode_per_cm": "404i", "that_mode_mostly_changes": ["O13–H26", "O12–H26"], "free_energy_at_25_C_kJ_per_mol": {"ωB97M-V": -15.9, "PBE0-D3(BJ)": -22.5, "r²SCAN-D4": -33.3, "LC-ωPBE-D3(BJ)": -19.5, "ωB97M-V in C-PCM": -6.1}, "energy_without_thermal_terms_by_ωB97M-V_kJ_per_mol": -103.1, "centre": "Si6", "centre's_charge": 1.85, "centre's_neighbours": [{"atoms": "Si6–N9", "group": "NH₂(Si), which leaves", "length_ang": 1.909, "bond_order": 0.47, "charge": -0.95, "hydrogen_bonds_accepted": 0}, {"atoms": "Si6–O5", "group": "O(P)", "length_ang": 1.647, "bond_order": 0.69, "charge": -1.0, "hydrogen_bonds_accepted": 0, "angle_from_the_leaving_atom": 89}, {"atoms": "Si6–O7", "group": "OH", "length_ang": 1.655, "bond_order": 0.73, "charge": -0.9, "hydrogen_bonds_accepted": 0, "angle_from_the_leaving_atom": 90}, {"atoms": "Si6–O8", "group": "OH", "length_ang": 1.651, "bond_order": 0.74, "charge": -0.91, "hydrogen_bonds_accepted": 0, "angle_from_the_leaving_atom": 91}, {"atoms": "Si6–O12", "group": "OH(O)", "length_ang": 1.922, "bond_order": 0.41, "charge": -0.42, "hydrogen_bonds_accepted": 0, "angle_from_the_leaving_atom": 176}], "other_changing_bonds": [{"atoms": "O4–H17", "length_ang": 1.516, "bond_order": 0.2}, {"atoms": "O12–H26", "length_ang": 1.154, "bond_order": 0.47}, {"atoms": "O13–H17", "length_ang": 1.035, "bond_order": 0.64}, {"atoms": "O13–H26", "length_ang": 1.272, "bond_order": 0.36}]}, "intermediate 1", "saddle 2", "the products' complex"], "barrier_at_25_C_kJ_per_mol": {"ωB97M-V": 66.7, "PBE0-D3(BJ)": 70.1, "r²SCAN-D4": 63.5, "LC-ωPBE-D3(BJ)": 64.2, "ωB97M-V in C-PCM": 80.9}}, "net_reaction": {"about": "That bond's reaction with the neutral reagent, between separate molecules in the continuum with no explicit water, each at 1 mol/L but for water, which is pure. Against eight measured equilibria, ωB97M-V's net reactions are 28 kJ/mol (109%) too favourable for the four in which HF replaces a borate's OH, and 6 (47%) off on average for the rest.", "smiles": "O=P(O)(O)O[Si](O)(O)N[SiH3] + OO >> N[SiH3] + O=P(O)(O)O[Si](O)(O)OO", "free_energy_at_25_C_kJ_per_mol": {"ωB97M-V": -10.5, "PBE0-D3(BJ)": -7.5, "r²SCAN-D4": -17.7, "LC-ωPBE-D3(BJ)": -3.0, "CCSD(T)": -10.9, "ωB97M-V in C-PCM": -16.3}, "energy_without_thermal_terms_by_ωB97M-V_kJ_per_mol": -6.1}, "other_saddles_or_held_points": {"about": "These are the structures' own B3LYP-D4 energies, with no thermal terms, above the reactants' complex. None is on the paths above.", "list": [{"between": ["intermediate 1", "an adduct"], "is_a_saddle": true, "energy_kJ_per_mol": 80.8, "changing_bonds_ang": ["N–H 1.46", "O–H 1.44", "O–H 1.06", "O–H 1.11"]}, {"between": ["the reactants' complex", "an adduct"], "is_a_saddle": true, "energy_kJ_per_mol": 84.6, "changing_bonds_ang": ["Si–O 1.86", "O–H 1.57", "O–H 1.55", "O–H 1.02", "O–H 1.20", "O–H 1.02", "O–H 1.22"]}]}, "starts_in_the_search": 7291, "series": ["Si(OH)₂R–NHSiH₃, in which what changes is the group R on the centre", "Si(OPO(OH)₂)(OH)₂–NHSiH₃ with each etchant"], "structures_ang": {"the separate cluster": ["O -1.229 -2.379 0.938", "P -1.022 -1.959 -0.573", "O -1.813 -2.811 -1.470", "O 0.541 -1.938 -0.850", "O -1.355 -0.430 -0.660", "Si -0.827 0.918 0.184", "O -0.561 0.235 1.651", "O -2.023 2.013 0.113", "N 0.556 1.636 -0.457", "Si 2.231 1.179 -0.323", "H -0.925 -1.688 1.571", "H 0.982 -2.806 -0.837", "H -0.129 0.725 2.366", "H -2.939 1.748 0.288", "H 0.372 2.398 -1.115", "H 2.731 0.523 -1.558", "H 3.053 2.390 -0.082", "H 2.358 0.244 0.815"], "the reactants' complex": ["O 1.511 2.310 0.530", "P 1.107 0.946 0.999", "O 1.068 0.987 2.586", "O 1.944 -0.224 0.523", "O -0.410 0.678 0.583", "Si -1.353 -0.440 -0.206", "O -1.280 -1.861 0.590", "O -0.882 -0.517 -1.763", "N -2.976 0.064 -0.218", "Si -3.823 0.913 -1.468", "O 2.593 -0.529 -2.016", "O 1.531 0.172 -2.690", "O 1.180 -2.594 1.457", "O 0.508 -1.305 3.769", "O 2.045 2.682 -2.060", "H 0.831 0.118 3.038", "H 2.344 -0.432 -1.047", "H -0.405 -2.219 0.884", "H 0.031 -0.252 -2.054", "H -3.524 -0.153 0.616", "H -4.186 0.040 -2.616", "H -2.999 2.027 -1.999", "H -5.073 1.456 -0.882", "H 1.748 1.141 -2.523", "H 1.689 -3.368 1.176", "H 1.623 -1.788 1.073", "H -0.448 -1.407 3.899", "H 0.738 -1.935 3.046", "H 2.984 2.903 -2.147", "H 1.884 2.589 -1.080"], "saddle 1": ["O -1.437 -1.912 1.563", "P -0.541 -1.884 0.346", "O -1.305 -1.717 -0.980", "O 0.471 -3.030 0.280", "O 0.357 -0.535 0.488", "Si 0.726 0.808 -0.391", "O -0.392 1.568 -1.333", "O 2.293 1.309 -0.274", "N 0.230 1.931 1.081", "Si 1.294 1.963 2.540", "O 0.184 -0.649 -2.798", "O 1.262 -0.271 -1.912", "O 2.302 -2.378 -1.337", "O -2.326 0.718 1.707", "O -3.295 0.118 -0.886", "H -0.447 -1.151 -2.167", "H 1.583 -2.746 -0.676", "H -0.527 1.162 -2.207", "H 2.925 1.009 -0.944", "H -0.727 1.601 1.351", "H 2.362 2.949 2.288", "H 1.828 0.607 2.760", "H 0.452 2.385 3.680", "H 0.096 2.890 0.738", "H 2.313 -2.970 -2.106", "H 1.821 -1.290 -1.672", "H -2.765 0.684 0.828", "H -2.014 -0.215 1.808", "H -2.591 -0.583 -0.946", "H -4.129 -0.370 -0.828"], "intermediate 1": ["O -2.543 -1.214 0.623", "P -1.496 -1.285 -0.450", "O -1.963 -1.217 -1.883", "O -0.667 -2.631 -0.204", "O -0.453 -0.115 -0.182", "Si 0.850 0.696 -0.850", "O 2.376 0.121 -0.500", "O 0.489 2.142 -1.590", "N 0.969 1.692 0.824", "Si -0.353 2.861 1.188", "O -0.177 0.075 -3.290", "O 0.910 -0.231 -2.380", "O 1.146 -2.918 -2.142", "O 0.945 -0.311 2.916", "O -1.777 -0.294 3.023", "H -0.940 -0.426 -2.863", "H 0.001 -2.828 -0.925", "H 2.774 -0.451 -1.173", "H 0.219 2.032 -2.517", "H 1.870 2.185 0.840", "H -0.439 2.977 2.661", "H -1.624 2.354 0.642", "H 0.020 4.161 0.598", "H 1.035 0.985 1.587", "H 0.791 -3.363 -2.926", "H 1.116 -1.950 -2.354", "H -0.043 -0.365 2.985", "H 1.212 -1.149 2.511", "H -2.165 -0.884 3.685", "H -2.082 -0.650 2.144"], "saddle 2": ["O -0.827 -2.264 1.383", "P -0.096 -1.988 0.107", "O -0.699 -2.483 -1.182", "O 1.391 -2.546 0.264", "O 0.093 -0.398 0.003", "Si 0.488 0.779 -1.076", "O -0.757 1.741 -1.452", "O 2.003 1.397 -0.964", "N 0.424 2.122 1.122", "Si 1.057 1.214 2.474", "O -0.396 -0.721 -3.083", "O 0.787 -0.096 -2.524", "O 2.657 -2.151 -2.071", "O -2.622 1.877 0.463", "O -2.794 -0.448 1.885", "H -0.549 -1.482 -2.439", "H 1.918 -2.480 -0.585", "H -1.477 1.838 -0.769", "H 2.608 1.166 -1.687", "H -0.555 2.399 1.227", "H -0.004 0.310 2.963", "H 1.481 2.091 3.600", "H 2.244 0.440 2.044", "H 0.956 2.955 0.866", "H 2.537 -2.889 -2.689", "H 2.057 -1.443 -2.398", "H -3.518 2.081 0.156", "H -2.697 1.010 0.942", "H -3.627 -0.912 1.711", "H -2.086 -1.120 1.708"], "the products' complex": ["O 2.642 -0.006 1.186", "P 1.311 -0.494 0.706", "O 1.229 -0.972 -0.727", "O 0.783 -1.604 1.700", "O 0.229 0.689 0.895", "Si -0.738 1.672 0.014", "O -1.533 2.669 1.022", "O -1.852 0.898 -0.852", "N -1.707 -2.380 1.114", "Si -2.895 -1.542 2.092", "O 0.198 2.521 -1.081", "O 1.114 3.376 -0.333", "O 2.572 0.364 -2.664", "O -1.151 -1.462 -1.816", "O 3.344 2.004 -0.568", "H 3.193 1.498 -1.402", "H -0.171 -1.934 1.492", "H -1.027 3.269 1.591", "H -1.646 0.010 -1.268", "H -1.734 -3.399 1.206", "H -2.811 -2.107 3.459", "H -4.287 -1.691 1.591", "H -2.554 -0.103 2.113", "H -1.735 -2.165 0.111", "H 2.086 -0.177 -1.990", "H 3.258 -0.222 -3.014", "H -1.107 -1.521 -2.782", "H -0.210 -1.379 -1.499", "H 1.988 2.872 -0.430", "H 3.208 1.318 0.131"], "saddle 3": ["O -2.313 -1.091 1.021", "P -1.377 -1.489 -0.104", "O -1.808 -0.958 -1.470", "O -1.027 -2.970 -0.108", "O 0.044 -0.726 0.229", "Si 1.112 0.323 -0.392", "O 2.683 -0.128 -0.342", "O 0.600 1.468 -1.435", "N 1.211 1.423 1.095", "Si 1.101 0.614 2.722", "O 0.052 -0.642 -3.181", "O 1.143 -0.957 -2.294", "O -3.088 1.421 1.239", "O 0.857 -3.482 -1.853", "O -0.994 3.117 1.090", "H -0.762 -0.793 -2.567", "H -2.796 0.466 1.128", "H 3.042 -0.653 -1.072", "H 0.341 1.158 -2.323", "H 0.409 2.111 1.043", "H 1.892 -0.627 2.675", "H -0.328 0.375 2.983", "H 1.671 1.576 3.689", "H 2.061 2.001 1.044", "H -3.740 1.569 0.537", "H 1.088 -1.971 -2.161", "H 0.139 -3.371 -1.151", "H 1.623 -3.856 -1.392", "H -1.780 2.506 1.107", "H -1.057 3.587 0.245"], "intermediate 2": ["O -2.369 -1.119 1.006", "P -1.412 -1.493 -0.108", "O -1.856 -0.992 -1.485", "O -1.018 -2.965 -0.103", "O -0.027 -0.678 0.221", "Si 1.100 0.283 -0.467", "O 2.667 -0.197 -0.334", "O 0.636 1.511 -1.449", "N 1.229 1.387 1.046", "Si 1.111 0.570 2.662", "O 0.037 -0.616 -3.123", "O 1.102 -0.895 -2.194", "O -3.101 1.410 1.241", "O 0.931 -3.381 -1.781", "O -0.996 3.105 1.072", "H -0.799 -0.787 -2.533", "H -2.826 0.451 1.128", "H 3.060 -0.725 -1.043", "H 0.368 1.254 -2.349", "H 0.439 2.081 1.001", "H 1.838 -0.711 2.601", "H -0.320 0.400 2.961", "H 1.748 1.487 3.632", "H 2.087 1.951 0.991", "H -3.757 1.569 0.546", "H 1.092 -1.932 -2.064", "H 0.184 -3.320 -1.098", "H 1.705 -3.717 -1.301", "H -1.781 2.494 1.096", "H -1.070 3.576 0.228"], "saddle 4": ["O -3.215 -0.090 0.280", "P -2.072 -0.509 -0.605", "O -2.269 -0.211 -2.092", "O -1.627 -1.969 -0.377", "O -0.792 0.392 -0.142", "Si 0.759 0.790 -0.526", "O 2.002 -0.182 -0.025", "O 0.996 2.170 -1.399", "N 0.883 1.768 1.109", "Si -0.551 2.777 1.552", "O -0.044 0.290 -3.212", "O 0.775 -0.238 -2.150", "O 0.257 -2.595 -1.955", "O 0.817 -0.243 3.130", "O -0.166 -2.446 1.827", "H -0.994 0.110 -2.846", "H -0.560 -2.463 -1.334", "H 2.377 -0.817 -0.652", "H 0.853 2.078 -2.355", "H 1.744 2.327 1.114", "H -1.152 3.343 0.332", "H -0.044 3.860 2.425", "H -1.489 1.916 2.292", "H 1.002 1.059 1.869", "H -0.080 -2.956 -2.790", "H 0.575 -1.374 -2.116", "H 0.472 -1.040 2.652", "H 1.681 -0.515 3.475", "H -0.715 -2.256 1.016", "H 0.576 -2.977 1.504"]}, "run_times": ["search by a learned potential (OrbMol-v2) plus a model of solvation (30 atoms): 775 s on 32 vCPUs (AMD EPYC).", "convergence of saddles, with the descents to their ends, by B3LYP-D4 in C-PCM water, in PySCF, 6 runs (30 atoms): 645 to 985 s each on 16 vCPUs (AMD EPYC).", "relaxation of the lowest candidates by B3LYP-D4 in C-PCM water, in PySCF, 4 runs (30 atoms): 554 to 740 s each on 16 vCPUs (AMD EPYC, Intel Xeon).", "vibrations by B3LYP-D4 in C-PCM water, in PySCF, 8 runs (30 atoms): 692 to 1,150 s each on 32 vCPUs (AMD EPYC, Intel Xeon).", "def2-TZVPD single points in PySCF, in four functionals in SMD water, and in ωB97M-V also in C-PCM and a vacuum, 10 runs (30 atoms): 829 to 1,058 s each on 8 vCPUs (AMD EPYC).", "search by a learned potential (OrbMol-v2) plus a model of solvation, 3 runs (12 to 18 atoms): 90 to 329 s each on 16 vCPUs (AMD EPYC).", "relaxation of the lowest candidates by B3LYP-D4 in C-PCM water, in PySCF, 2 runs (15 to 18 atoms): 208 to 240 s each on 8 vCPUs (AMD EPYC).", "vibrations by B3LYP-D4 in C-PCM water, in PySCF, 2 runs (15 to 18 atoms): 173 to 286 s each on 16 vCPUs (AMD EPYC).", "relaxation of the lowest candidates by B3LYP-D4 in C-PCM water, in PySCF, 3 runs (4 to 12 atoms): 19 to 139 s each on 4 vCPUs (AMD EPYC).", "vibrations by B3LYP-D4 in C-PCM water, in PySCF, 3 runs (4 to 12 atoms): 13 to 170 s each on 4 vCPUs (AMD EPYC).", "search by a learned potential (OrbMol-v2) plus a model of solvation, 2 runs (4 to 7 atoms): 22 to 60 s each on 4 vCPUs (AMD EPYC).", "def2-TZVPD single points in PySCF, in four functionals in SMD water, and in ωB97M-V also in C-PCM and a vacuum, 5 runs (4 to 18 atoms): 22 to 383 s each on 4 vCPUs (AMD EPYC, Intel Xeon)."]}